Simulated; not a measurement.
{"formula": "C2PN3Cl4", "space_group": "Cmcm", "property": "band gap", "method": {"name": "HSE06, without phonons or spin–orbit coupling, but for the values that name the coupling", "program": "dft", "known_error": "In our tests on crystals of molecules or rare-gas atoms, HSE06's gap was 2 to 4.6 eV narrower than our G₀W₀'s and 3.8 narrower than one measured band gap, though 0.3 above one edge of absorption."}, "notes": ["HSE06's band edges were sought on its k-mesh, at points where the ground state's bands lie at or near their edges, and where its own levels pointed to a narrower gap. So a place that symmetry doesn't fix is usually taken from those bands, and is only rough.", "Coordinates of k are in the reciprocal axes of the conventional cell."], "values": {"band_gap_eV": 4.79, "gap_type": "indirect, but nearly direct", "valence_top_at": "zone-boundary point k = (0, 1, 0)", "conduction_bottom_at": "near k = (0, 1, 0.25)", "least_direct_gap_eV": 4.81, "least_direct_gap_at": "zone-boundary point k = (0, 1, 0)", "band_gap_with_spin_orbit_eV": 4.79}, "structure": {"cell": {"a": 6.929, "b": 12.792, "c": 8.566}, "sites": [["C", "8f", 0, 0.2202, 0.1181], ["P", "4c", 0, 0.0486, 0.25], ["N", "4c", 0, 0.2754, 0.25], ["N", "8f", 0, 0.1195, 0.0938], ["Cl", "8f", 0, 0.298, 0.5488], ["Cl", "8g", 0.2263, 0.9547, 0.25]], "relaxed_in": "r²SCAN+rVV10", "starting_structure": "a calculated one from the Materials Project"}, "ground_state": {"method": "r²SCAN+rVV10", "program": "dft", "energy_above_hull_meV_per_atom": 161, "band_gap_eV": 3.93, "magnetic_order": "none"}, "notes_on_the_results": {"notes": ["At their nearest, the two edges' k-points lie 0.18 Å⁻¹ apart.", "Spin–orbit coupling doesn't change the gap in r²SCAN on this structure, and so is taken not to change HSE06's."]}, "run_times": {"this_property": ["HSE06 single point with band energies (20 atoms, 3×3×3 k-mesh, bands at 6 k-points): 18 s on 16 vCPUs (AMD EPYC).", "r²SCAN single point, 2 runs (20 atoms): 12 s (32 k-points) and 18 s (120 k-points) on 4 vCPUs (AMD EPYC).", "r²SCAN single point with band energies (20 atoms, 32 k-points, bands at 45 k-points): 7 s on 16 vCPUs (AMD EPYC).", "r²SCAN single point with band energies (20 atoms, 32 k-points, bands at 12 k-points): 13 s on 4 vCPUs (AMD EPYC).", "r²SCAN+SOC single point with band energies (20 atoms, 32 k-points, with a search for the band edges over many further k-points): 20 s on 16 vCPUs (AMD EPYC).", "Together these used 15 vCPU-minutes.", "Of these, the runs added for a study of the band edges with spin–orbit coupling (methods run: r²SCAN, r²SCAN+SOC) used 10 vCPU-minutes.", "A calculation may also rest on runs that weren't added for it."]}}